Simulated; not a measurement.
{"formula": "Li2CdGeS4", "space_group": "Pmn2_1", "property": "relaxed structure and ground state", "method": {"name": "AM05", "program": "VASP 6.6.1", "in_general": "The crystal is relaxed with density functional theory in VASP, a plane-wave PAW code, using AM05, a GGA functional, with spin. DFT starts from a learned potential's guess (PET-MAD or PET-OMat) where that lies near the starting structure, and from the starting structure too where the guess goes far. A few collinear magnetic orders are tried wherever a moment survives, and the relaxation keeps the starting symmetry unless such an order lowers it. All this is at 0 K, for perfectly ordered crystals, without zero-point energy, spin–orbit coupling, a Hubbard U or long-range dispersion forces. VASP gives the energies, forces and stresses, and our own optimiser moves the atoms and the cell, with the stress corrected for the finite cutoff."}, "values": {"volume_Å3_per_atom": 21.29, "density_g_per_cm3": 3.19, "band_gap_eV": 2.36, "least_direct_gap_eV": 2.36, "magnetic_order": "none"}, "structure": {"cell": {"a": 7.739, "b": 6.88, "c": 6.398}, "sites": [["Li", "4b", 0.2459, 0.1712, 0], ["Cd", "2a", 0, 0.3525, 0.4977], ["Ge", "2a", 0, 0.6727, 1.0003], ["S", "2a", 0, 0.3656, 0.8944], ["S", "2a", 0, 0.6897, 0.3475], ["S", "4b", 0.2305, 0.8318, 0.8807]], "relaxed_in": "AM05", "starting_structure": "a measured one from the Crystallography Open Database", "before_relaxation": {"space_group": "Pmn2_1", "cell": {"a": 7.737, "b": 6.85, "c": 6.369}, "sites": [["Li", "4b", 0.2454, 0.1689, 0], ["Cd", "2a", 0, 0.3525, 0.4947], ["Ge", "2a", 0, 0.6739, 0.9981], ["S", "2a", 0, 0.3659, 0.8947], ["S", "2a", 0, 0.6928, 0.3441], ["S", "4b", 0.2293, 0.8313, 0.8768]]}}, "measured": ["Measured at an unlisted temperature: a = 7.737 Å, b = 6.850 Å and c = 6.369 Å (Lekse et al., Inorganic Chemistry, 2009; COD 4302973). The relaxed volume is 0.9% larger. In the measured cell, the relaxed fractional coordinates put every atom within 0.03 Å of its measured place."], "notes_on_the_results": {"notes": ["Relaxed Li₂CdGeS₄: space group Pmn2_1, 16 atoms in the primitive cell, 21.29 Å³ per atom, 3.19 g/cm³", "Neighbours: Li has 4 S at 2.39 to 2.46 Å [LiS₄ tetrahedron, angles 107 to 114°]. Cd has 4 S (1 at 2.51, 1 at 2.54 and 2 at 2.55 Å) [CdS₄ tetrahedron]. Ge has 4 S (2 at 2.22 and 2 at 2.23 Å) [GeS₄ tetrahedron]. S1 has 1 Ge at 2.22 Å, 2 Li at 2.42 Å and 1 Cd at 2.54 Å. S2 has 1 Ge at 2.22 Å, 2 Li at 2.39 Å and 1 Cd at 2.51 Å. S3 has 1 Ge at 2.23 Å, 2 Li at 2.44 and 2.46 Å and 1 Cd at 2.55 Å. The shortest Li–Li distance is 3.81 Å, Li–Cd 3.82 Å, Cd–Ge 3.87 Å and Li–Ge 3.90 Å.", "Elemental S couldn't be calculated in AM05, so there is no formation energy.", "Magnetism: no moments survive from a start with parallel spins.", "Band gap (AM05): 2.36 eV, direct, at Γ."]}, "run_times": {"this_calculation": ["VASP, AM05 single point, 2 runs (16 atoms): 38 s (3×3×3 k-mesh, spin-polarised, light settings) and 56 s (72 k-points) on 32 vCPUs.", "The learned potential PET-OMat, finite-difference Hessian to precondition DFT's relaxation (16 atoms): 12 s on 4 vCPUs (Intel Xeon).", "VASP, AM05 relaxation (16 atoms, 3×3×3 k-mesh, 3 steps): 68 s on 32 vCPUs (AMD EPYC).", "VASP, AM05 single point with band energies (16 atoms, 36 k-points, bands at 59 k-points): 98 s on 32 vCPUs (Intel Xeon).", "Together these used 2.3 vCPU-hours."]}}